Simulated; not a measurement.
{"formula": "CaCd2Cl6", "space_group": "R3", "property": "electric field gradients and quadrupole couplings", "method": {"name": "r²SCAN+rVV10", "program": "dft", "known_error": "In our tests on 74 crystals, 83 quadrupole couplings of various elements lay typically 10% from the measured ones, and within 25% four times in five, though small ones can be far off."}, "notes": ["The gradients are for atoms at rest. Vzz is the tensor's principal value of largest size. A coupling is the size of eQVzz/h, for the isotope's tabulated quadrupole moment Q (Stone, IAEA, INDC(NDS)-0833, 2021). A site's number counts its element's sites in the structure's order.", "The remaining notes are on the crystal's structure and ground state.", "The gap of a halide in r²SCAN+rVV10 is typically 25 to 35% too narrow, by our tests."], "caution": "Some of these results are doubtful; see the notes after them.", "structure": {"cell": {"a": 6.656, "c": 18.138}, "sites": [["Ca", "3a", 0, 0, 0], ["Cd", "3a", 0, 0, 0.3113], ["Cd", "3a", 0, 0, 0.5012], ["Cl", "9b", 0.0051, 0.326, 0.9043], ["Cl", "9b", 0.0222, 0.6575, 0.0724]], "relaxed_in": "r²SCAN+rVV10", "starting_structure": "a calculated one from the Alexandria database"}, "values": {"sites": {"Ca": {"Vzz_1e21_V_per_m2": 0.32, "asymmetry": 0.0, "isotope": "43Ca", "quadrupole_coupling_size_MHz": 0.314, "highest_NQR_line_MHz": 0.067}, "Cd1": {"Vzz_1e21_V_per_m2": 0.32, "asymmetry": 0.0}, "Cd2": {"Vzz_1e21_V_per_m2": 0.6, "asymmetry": 0.0}, "Cl1": {"Vzz_1e21_V_per_m2": 9.31, "asymmetry": 0.87, "Vzz_axis": "at 34° to its shortest bond (to Cd)", "isotope": "35Cl", "quadrupole_coupling_size_MHz": 18.4, "highest_NQR_line_MHz": 10.3}, "Cl2": {"Vzz_1e21_V_per_m2": -6.59, "asymmetry": 0.31, "Vzz_axis": "at 88° to its shortest bond (to Cd)", "isotope": "35Cl", "quadrupole_coupling_size_MHz": 13.0, "highest_NQR_line_MHz": 6.61}}}, "ground_state": {"method": "r²SCAN+rVV10", "program": "dft", "energy_above_hull_meV_per_atom": 43, "magnetic_order": "none"}, "notes_on_the_results": {"notes": ["By Löwdin's projections, Cl1's p orbital along the axis of Vzz holds 1.81 electrons, and the two across it 1.91 each on average; Cl2's p orbital along the axis of Vzz holds 1.92 electrons, and the two across it 1.85 each on average. These counts move charge from anions to cations, so they compare only between sites with like neighbours, and to about 0.03 electron. In our tests an imbalance of under 0.2 electron followed the gradient poorly.", "Where the asymmetry is near 1, Vzz's sign and axis say little."]}, "run_times": {"this_property": ["r²SCAN+rVV10 single point with electric field gradients (9 atoms, 196 k-points): 39 s on 4 vCPUs (Intel Xeon).", "r²SCAN+rVV10 single point (9 atoms, 196 k-points): 32 s on 4 vCPUs (Intel Xeon).", "Together these used 4.7 vCPU-minutes."]}}